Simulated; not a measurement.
{"formula": "Ti3Pd2Zn3", "space_group": "Immm", "property": "magnetic ordering temperature, exchange couplings and magnons", "method": {"name": "r²SCAN linear response, with a classical Monte Carlo", "program": "The DFT code and UppASD 6.0.2"}, "notes": ["The spins are turned slightly, with all the electrons free to relax, and the energy is mapped on E = −Σ J e·e over pairs of unit vectors, so a positive J favours parallel spins.", "The model leaves out anisotropy, which can hold a collinear order against a small gain.", "The Curie–Weiss temperature is much rougher than an ordering temperature, and can have the wrong sign where couplings compete.", "A coupling's neighbours are the number of such pairs that an atom of its first site has, on average.", "An element's sites are numbered as they come in the structure.", "The remaining notes are on the crystal's structure and ground state.", "r²SCAN can give a metal moments that are too large, or that the real one lacks, and can choose the wrong order."], "caution": "Some of these results are doubtful; see the notes after them.", "values": {"neel_temperature_K": null, "mean_field_temperature_K": null, "curie_weiss_temperature_K": -33, "model_keeps_the_order": false, "magnon_bandwidth_meV": null, "mean_spins_with_what_they_induce_μB": {"Ti1": 1.35}, "chief_couplings": [{"pair": "Ti1–Ti1", "distance_Å": 3.84, "neighbours": 2, "spins": "parallel", "J_meV": 5.02}, {"pair": "Ti1–Ti1", "distance_Å": 4.0, "neighbours": 2, "spins": "opposed", "J_meV": -1.66}, {"pair": "Ti1–Ti1", "distance_Å": 5.54, "neighbours": 4, "spins": "opposed", "J_meV": -1.01}, {"pair": "Ti1–Ti1", "distance_Å": 7.68, "neighbours": 2, "spins": "parallel", "J_meV": 3.86}, {"pair": "Ti1–Ti1", "distance_Å": 8.28, "neighbours": 8, "spins": "half opposed", "J_meV": -3.11}, {"pair": "Ti1–Ti1", "distance_Å": 8.87, "neighbours": 4, "spins": "parallel", "J_meV": 1.47}, {"pair": "Ti1–Ti1", "distance_Å": 10.03, "neighbours": 8, "spins": "half opposed", "J_meV": 1.19}]}, "structure": {"cell": {"a": 3.839, "b": 4.001, "c": 15.607}, "sites": [["Ti", "2a", 0, 0, 0], ["Ti", "4j", 0.5, 0, 0.3693], ["Pd", "4i", 0, 0, 0.2473], ["Zn", "2c", 0.5, 0.5, 0], ["Zn", "4j", 0.5, 0, 0.127]], "relaxed_in": "r²SCAN", "starting_structure": "a calculated one from the Alexandria database"}, "ground_state": {"method": "r²SCAN", "program": "dft", "energy_above_hull_meV_per_atom": 46, "magnetic_order": "antiferromagnetic"}, "notes_on_the_results": {"notes": ["In this calculation it is a metal. The moment on Ti2 (0.15 μB) counts as induced, and not as a spin. Induced moments are by Hirshfeld's partitioning.", "All of one atom's couplings add up to: Ti1 +34.5 meV. In such a sum each counts as positive where it favours this order. The model fades them out between 12 and 24 Å, and each sum is of the faded ones, though the chief couplings are given whole. Pairs that the crystal's symmetry relates have different couplings in this order, which no Heisenberg model on a rigid lattice would give. One cause may be that the order strains the cell, so that the pairs' lengths differ from those listed by up to 0.02 Å. The couplings are therefore averaged, and then add up to: Ti1 +27.8 meV. In the model, parallel spins lie 18 meV per spin above this order, with the structure held.", "Cooled in UppASD, the model ends in another collinear order, 5.2 meV per spin below this order. That gain is 27.1% of the cooled state's energy. In that state the Ti1–Ti1 pairs at 8.28 Å that are parallel in this order have a mean cosine of −1.00, and the Ti1–Ti1 pairs at 10.03 Å that are parallel in this order have a mean cosine of −1.00. That is for the averaged couplings. With those that were calculated, a small turn lowers this order's energy markedly, so a canted state or another order may lie lower.", "In a classical Monte Carlo (UppASD) the cooled state orders at 112 K, against 148 K in mean field. Since that state isn't the collinear order that was calculated, neither of its temperatures is given as a value. Couplings from small turns may not hold so far from the calculated order, so they suggest only that turning some spins would lower it.", "The response is on a k-mesh of 450 points, with a smearing of 0.1 eV.", "A metal's distant couplings converge slowly. In our test on 142 metals of up to 16 atoms, by the force theorem, a k-mesh 1.5 times as fine, with the couplings faded out by 36 Å, changed the mean-field temperature by a median 1%. It changed those stiffnesses and magnon speeds that we would give as values by a median 3%, and one in ten by over 14%, and it reversed the order's stability against small turns in 9 of the metals.", "The remaining notes are on the crystal's structure and ground state.", "A non-collinear magnetic order, of which none was calculated, is likely to be lower.", "In its magnetic order, a distortion strains the crystal by up to 0.2%, which is averaged out in the structure that is given."]}, "run_times": {"this_property": ["r²SCAN single point (16 atoms, 80 k-points, spin-polarised, light settings): 7 s on 16 vCPUs (AMD EPYC).", "r²SCAN single point with exchange couplings (16 atoms, 450 k-points, spin-polarised): 36 min on 16 vCPUs (Intel Xeon).", "UppASD, classical Heisenberg Monte Carlo temperature scan with the model's ground state (2 spins and 476 couplings per cell, supercells of some thousands of spins): 6.2 min on 2 vCPUs (AMD EPYC).", "Together these used 9.9 vCPU-hours."]}}